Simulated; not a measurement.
{"formula": "Tl2PaOs3O12", "space_group": "R-3m", "property": "relaxed structure and formation energy", "method": {"name": "r²SCAN", "program": "dft", "known_error": "On compounds of Pa to Cm in our tests, with or without rVV10, it missed over 50 measured formation enthalpies by 0.07 to 0.08 eV per atom and 147 volumes by 2.2% on average. Its competing phases and elements may have used any of our builds. Put on one zero, their energies agreed within 0.13 meV per atom in nine of ten, but about one magnetic run in fifty ended in another state."}, "notes": ["A learned potential took the relaxation's first steps, and DFT finished it. No distortion of lower symmetry was looked for, except any that an order of spins or orbitals brings, so the crystal may be unstable against one.", "The values with spin–orbit coupling rest on a further run, with no atom moved. All the others leave it out. With Pa to Cm we haven't tested the coupling's effect on the formation energy against measurement, and it can differ much between functionals and between programs.", "The hull is built from a list of measured and predicted phases of these elements, in the same method. Most of those were relaxed by a learned potential and then loosely by DFT, which in a few left the potential's cell as it was.", "In our tests the cohesive energies of 22 transition metals missed by 0.4 eV per atom on average, and a compound carries its elements' errors in proportion.", "In our tests the cohesive energies of Th to Cm missed by up to 1 eV per atom.", "Without spin–orbit coupling, which lowers free atoms of Tl, Pb, Bi and Po, the cohesive energy is too high.", "The states at the Fermi level are averaged over about 0.1 eV.", "A label such as O1 counts that element's sites, in the structure's order.", "Our list of phases has no other structure of this formula, so none was compared.", "Few compounds of Pa have been made, so a missing competing phase is likelier than usual.", "Protactinium has no stable isotope, so this crystal is radioactive.", "This is the lowest state found from seven collinear starts."], "values": {"formation_energy_eV_per_atom": -1.579, "energy_above_hull_meV_per_atom": 63, "cohesive_energy_eV_per_atom": 5.41, "band_gap_eV": 0.0, "states_at_fermi_level_per_eV_per_atom": 0.36, "unenhanced_sommerfeld_coefficient_mJ_per_K2_per_mol_of_atoms": 0.86, "density_g_per_cm3": 8.3, "volume_Å3_per_atom": 15.58, "magnetic_order": "none", "formation_energy_with_spin_orbit_eV_per_atom": -1.572, "band_gap_with_spin_orbit_eV": 0.0, "states_at_fermi_level_with_spin_orbit_per_eV_per_atom": 0.41, "dimensions_of_bonding": 3, "is_polar": false, "nearest_neighbours_Å": {"Os–O": 1.87, "Pa–O": 2.17, "Tl–O": 2.74}, "neighbours": {"Tl": "3 O at 2.74 Å [TlO₃ trigonal pyramid]", "Pa": "6 O at 2.17 Å [PaO₆ octahedron]", "Os": "6 O (4 at 1.87 and 2 at 1.95 Å) [OsO₆ octahedron]", "O1": "2 Os at 1.87 Å (147° apart)", "O2": "1 Os at 1.95 Å, 1 Pa at 2.17 Å and 1 Tl at 2.74 Å"}, "shortest_distances_of_other_pairs_Å": {"Os–Os": 3.59, "Pa–Os": 3.76, "Tl–Os": 3.95}, "lowest_mixture_of_other_formulas": [{"formula": "TlOs2O6", "space_group": "R-3m", "share_of_atoms": 0.7, "formation_energy_eV_per_atom": -1.128, "structure_is_by_analogy": true}, {"formula": "Pa2O5", "space_group": "R-3m", "share_of_atoms": 0.156, "formation_energy_eV_per_atom": -3.848, "structure_is_from": "our own calculations"}, {"formula": "Tl2OsO5", "space_group": "P6_3/m", "share_of_atoms": 0.089, "formation_energy_eV_per_atom": -1.019, "structure_is_by_analogy": true}, {"formula": "TlPaO3", "space_group": "Pm-3m", "share_of_atoms": 0.056, "formation_energy_eV_per_atom": -2.948, "structure_is_from": "the Materials Project"}], "energy_above_that_mixture_meV_per_atom": 63}, "structure": {"cell": {"a": 7.189, "c": 18.799}, "sites": [["Tl", "6c", 0, 0, 0.3456], ["Pa", "3a", 0, 0, 0], ["Os", "9d", 0.5, 0, 0.5], ["O", "18h", 0.1239, 0.8761, 0.1755], ["O", "18h", 0.1455, 0.8545, 0.936]], "relaxed_in": "r²SCAN", "before_relaxation": {"source": "a calculated one from the Alexandria database", "space_group": "R-3m", "cell": {"a": 7.274, "c": 19.019}, "sites": [["Tl", "6c", 0, 0, 0.3457], ["Pa", "3a", 0, 0, 0], ["Os", "9d", 0.5, 0, 0.5], ["O", "18h", 0.1245, 0.8755, 0.1761], ["O", "18h", 0.1439, 0.8561, 0.9359]]}}, "notes_on_the_results": {"notes": ["Through its 3 O, Tl shares corners with 3 Pa and 3 Os. Through its 6 O, Pa shares corners with 6 Tl and 6 Os. Through its 6 O, Os shares corners with 2 Tl, 2 Pa and 4 Os (Os–O–Os 147°).", "The formation energy is relative to hcp Tl, tetragonal Pa, hcp Os and O₂ molecules."]}, "run_times": {"relaxation_and_ground_state": ["The learned potential PET-MAD, first guess at the structure, which DFT may not use (18 atoms): 10 s on 4 vCPUs (Intel Xeon).", "r²SCAN single point, 6 runs (18 atoms): from 18 s (128 k-points, light settings) to 32 s (100 k-points, spin-polarised, light settings) on 4 vCPUs (Intel Xeon), summing to 2.6 min.", "r²SCAN single point, 5 runs (spin-polarised, light settings): from 16 s (18 atoms, 100 k-points) to 86 s (36 atoms, 64 k-points) on 16 vCPUs (Intel Xeon), summing to 3.5 min.", "r²SCAN relaxation, 7 runs: from 12 s (18 atoms, 162 k-points, 7 steps) to 5.2 min (36 atoms, 200 k-points, spin-polarised, 5 steps) on 16 vCPUs, summing to 17 min.", "r²SCAN single point with band energies (18 atoms, 196 k-points, bands at 101 k-points): 26 s on 16 vCPUs (Intel Xeon).", "r²SCAN single point with density of states (18 atoms, 4×4×4 k-mesh, 8×8×8 k-mesh for the density of states): 15 s on 16 vCPUs (Intel Xeon).", "r²SCAN+SOC single point with density of states (18 atoms, 4×4×4 k-mesh, 8×8×8 k-mesh for the density of states): 44 s on 16 vCPUs (Intel Xeon).", "Together these used 5.9 vCPU-hours."]}}